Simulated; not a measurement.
{"formula": "C7H5BrO3", "space_group": "P-1", "property": "effective masses", "method": {"name": "r²SCAN+rVV10 without spin–orbit coupling or phonons, as the bare bands' conductivity masses, averaged over each edge's carriers at 300 K", "program": "The DFT code and BoltzTraP2 26.3.1"}, "notes": ["A carrier's mass is the harmonic mean over directions.", "The distance to the next band is the least at one k-point, among the states within 0.1 eV of the edge.", "Values are capped at 50 mₑ. A heavier mass is only rough, and the interpolation's noise can make it far too light.", "Coordinates of k are in the reciprocal axes of the conventional cell.", "The remaining notes are on the crystal's structure and ground state.", "In a crystal of molecules, the gap in r²SCAN+rVV10 was typically 35 to 45% narrower than by G₀W₀ in our tests."], "structure": {"cell": {"a": 6.879, "b": 6.967, "c": 8.009, "alpha": 82.38, "beta": 74.04, "gamma": 71.19}, "sites": [["C", "2i", 0.0253, 0.3672, 0.2205], ["C", "2i", 0.046, 0.2883, 0.3946], ["C", "2i", 0.0872, 0.1441, 0.7288], ["C", "2i", 0.1082, 0.807, 0.3121], ["C", "2i", 0.1306, 0.7377, 0.477], ["C", "2i", 0.243, 0.2454, 0.436], ["C", "2i", 0.261, 0.1702, 0.6035], ["H", "2i", 0.1035, 0.087, 0.8585], ["H", "2i", 0.1633, 0.5302, 0.927], ["H", "2i", 0.2814, 0.7007, 0.5101], ["H", "2i", 0.3747, 0.3325, 0.2141], ["H", "2i", 0.4126, 0.1356, 0.6343], ["O", "2i", 0.1601, 0.6017, 0.8096], ["O", "2i", 0.1771, 0.4032, 0.1074], ["O", "2i", 0.4156, 0.2743, 0.3229], ["Br", "2i", 0.3472, 0.8336, 0.1332]], "relaxed_in": "r²SCAN+rVV10", "starting_structure": "a measured one from the Crystallography Open Database"}, "values": {"electron_mass_mₑ": 3.8, "electron_masses_by_direction_mₑ": {"at 19° from c": 1.9, "at 12° from b": 4.2, "at 2° from the normal to the bc plane": 38}, "electron_density_of_states_mass_mₑ": 5.9, "effective_density_of_conduction_states_at_300_K_per_cm3": 3.6e+20, "conduction_bottom_at": "near k = (0.21, 0.49, −0.04)", "distance_to_the_next_conduction_band_eV": 0.2, "hole_mass_mₑ": 11, "hole_masses_by_direction_mₑ": {"at 3° from [10−1]": 4.7, "at 10° from b": 20, "at 20° from [101]": "over 50"}, "hole_density_of_states_mass_mₑ": 12, "effective_density_of_valence_states_at_300_K_per_cm3": 1e+21, "valence_top_at": "zone-boundary point k = (0, 0.5, 0.5)", "distance_to_the_next_valence_band_eV": 0.09}, "ground_state": {"method": "r²SCAN+rVV10", "program": "dft", "energy_above_hull_meV_per_atom": 201, "magnetic_order": "none"}, "notes_on_the_results": {"notes": ["Holes, whose edge lies at the zone-boundary point k = (0, 0.5, 0.5): 4.68 mₑ at 3° from [10−1], 20.0 at 10° from b and 130 at 20° from [101], with a harmonic mean of 11.1. Their density-of-states mass, with all bands and valleys, is 12.0 mₑ. At the edge's own wavevector, the next band lies 0.18 eV lower. Among the states within 0.1 eV of the edge, that vertical distance falls to about 0.09 eV."], "on_the_method": {"known_error": "We have no test on crystals of molecules or on bands as narrow as its electrons' and holes', whose masses depend strongly on the functional, and whose real carriers often hop as small polarons."}}, "run_times": {"this_property": ["r²SCAN+rVV10 single point with band energies, 5 runs (32 atoms, 36 k-points): from 6 s (bands at 1 k-point) to 24 s (bands at 320 k-points) on 16 vCPUs (AMD EPYC), summing to 80 s.", "BoltzTraP2, band interpolation and Boltzmann transport (32 atoms, 4 bands, 354 irreducible k-points): 5 s on 4 vCPUs (AMD EPYC).", "Together these used 22 vCPU-minutes."]}}